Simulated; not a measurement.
{"formula": "Ba2PuZrO6", "space_group": "Fm-3m", "property": "effective masses", "method": {"name": "r²SCAN without spin–orbit coupling or phonons, as the bare bands' conductivity masses, averaged over each edge's carriers at 300 K", "program": "The DFT code and BoltzTraP2 26.3.1"}, "notes": ["The distance to the next band is the least at one k-point, among the states within 0.1 eV of the edge.", "The masses are averaged over magnetic domains.", "The moments are held in their order, which a real crystal may have lost at 300 K. Another order, even of nearly the same energy, can halve or double a heavy mass.", "Values are capped at 50 mₑ. A heavier mass is only rough, and the interpolation's noise can make it far too light.", "In reality an actinide's 5f bands are much changed by spin–orbit coupling and by correlation, which are left out, so the figures for any edge that is made of them are only a rough guide.", "The remaining notes are on the crystal's structure and ground state.", "A partly filled 5f shell has several states in r²SCAN, and a calculation can end in one that is up to 0.1 eV per atom above the lowest, with another gap and another ranking of the magnetic orders.", "r²SCAN puts the filled 5f levels of plutonium too high and the empty ones too low, so the real gap may be much wider than r²SCAN's, as it was by 1.5 to 2 eV in our tests of three dioxides.", "With spin–orbit coupling a gap in r²SCAN is usually too narrow, so it needn't be nearer the real one than the gap without.", "r²SCAN can choose the wrong magnetic order, or give one to a crystal that really has none."], "caution": "Some of these results are doubtful; see the notes after them.", "values": {"electron_mass_mₑ": "over 50", "electron_density_of_states_mass_mₑ": 40, "effective_density_of_conduction_states_at_300_K_per_cm3": 6.3e+21, "distance_to_the_next_conduction_band_of_its_spin_eV": 0.0, "hole_mass_mₑ": "over 50", "hole_density_of_states_mass_mₑ": 37, "effective_density_of_valence_states_at_300_K_per_cm3": 5.6e+21, "distance_to_the_next_valence_band_of_its_spin_eV": 0.24}, "structure": {"cell": {"a": 8.597}, "sites": [["Ba", "8c", 0.25, 0.25, 0.25], ["Pu", "4a", 0, 0, 0], ["Zr", "4b", 0.5, 0.5, 0.5], ["O", "24e", 0.2562, 0, 0]], "relaxed_in": "r²SCAN", "starting_structure": "a calculated one from the Open Quantum Materials Database"}, "ground_state": {"method": "r²SCAN", "program": "dft", "energy_above_hull_meV_per_atom": 28, "magnetic_order": "antiferromagnetic"}, "notes_on_the_results": {"notes": ["Electrons: 98 mₑ in all directions. Their density-of-states mass, with all bands and valleys, is 39.6 mₑ. At the edge's own wavevector, the next band of its spin lies 0.04 eV higher. Among the states within 0.1 eV of the edge, that vertical distance falls to zero.", "Holes: 2400 mₑ in all directions. Their density-of-states mass, with all bands and valleys, is 36.8 mₑ. At the edge's own wavevector, the next band of its spin lies 0.39 eV lower. Among the states within 0.1 eV of the edge, that vertical distance falls to about 0.24 eV.", "The gap of these bands, 1.35 eV, is well under HSE06's, 3.74, so their edges may be other states than the real ones, or have other shapes.", "The magnetic cell is twice as large as the crystal's primitive cell. That folds the bands, so the next band can be the same one, brought from another wavevector.", "The interpolation failed our checks on a uniform k-mesh of 196 points, so these masses are from one of 500, with any finer points near the band edges.", "The remaining notes are on the crystal's structure and ground state.", "The ground state's moments on plutonium are the spins alone, without the orbital moments that spin–orbit coupling brings. The real moments on plutonium, and their order, may be quite different, or they may vanish."], "on_the_method": {"known_error": "We have no test on magnets or on bands as narrow as its electrons' and holes', whose masses depend strongly on the functional, and whose real carriers often hop as small polarons."}}, "run_times": {"this_property": ["r²SCAN single point with band energies, 10 runs (20 atoms, 108 k-points, spin-polarised): from 20 s (bands at 2 k-points) to 2.7 min (bands at 320 k-points) on 16 vCPUs, summing to 10 min.", "BoltzTraP2, band interpolation and Boltzmann transport, 2 runs (20 atoms, 14 bands): 10 s (28 irreducible k-points) and 10 s (143 irreducible k-points) on 4 vCPUs (Intel Xeon).", "Together these used 2.7 vCPU-hours."]}}